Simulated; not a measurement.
{"material": "amorphous Si₈₅Ge₁₅ oxide", "family": "silicate glasses and oxynitrides", "design": {"base": "Si", "second": "Ge", "second_percent": 15, "third": null, "third_percent": 0, "fourth": null, "fourth_percent": 0, "nitrogen": 0}, "nominal_atomic_percent": {"Ge": 5.0, "O": 66.67, "Si": 28.33}, "method": "One cell of this glass, which learned potentials quenched from the melt and DFT then relaxed. One cell's values scatter about the glass's. Springs kept the hot anions from pairing. So fast a quench leaves more disorder than a real glass has, and the composition may really crystallise or unmix. VASP then calculated the cells in r²SCAN+rVV10 at one k-point, without spin. A learned potential proposes how the ions follow a strain or a field, and directions in which it slides are pinned. That can leave one cell's modulus a fifth too high. The moduli are Voigt's averages, an upper bound. Neighbours are counted within 1.32 times the cation's usual distance to its three nearest anions, and their means are over the cations. The mean bond length averages each kind of bond's median. The formation energy is from the elements' crystals and molecules, with no correction. The electrons' responses are plain r²SCAN's. The spectrum is of independent electrons on a finer mesh, with the empty bands raised by HSE06's shift. Tauc's line is fitted where α is 30,000 to 100,000 per cm, and no gap is given where it ends well below the cells' lowest transitions. The index is at 633 nm, from ε∞ in a finite field, with that spectrum's dispersion.", "check_against_measurements": {"summary": "Against measurements on dense films and bulk glasses of oxides and oxynitrides, this method's mean error, and its root-mean-square error in a change, were: density 1% low and 5% (45 cases); Young's modulus 18% low and 21% (29 cases); index 1% high and 3% (34 cases); dielectric constant κ 3% low and 37% (76 cases); Tauc gap 13% low and 23% (31 cases, and 1 with no value). Over amorphous materials of all sorts, they were 1% high and 2% for 50 bond lengths, and 1% high and 13% for 53 coordination numbers. No formation energy or thermal conductivity was compared.", "properties": {"density": {"bar": "met", "least_change_taken_as_resolved": "12%"}, "Young's modulus": {"bar": "missed, with an error in a change of 21% (23% among films), against a bar of 11% and 64% for predicting no change", "least_change_taken_as_resolved": "26%"}, "refractive index": {"bar": "missed, with an error in a change of 4.1% among films, against a bar of 3.5% and 19% for predicting no change", "least_change_taken_as_resolved": "7%"}, "dielectric constant κ": {"bar": "missed, with an error in a change of 37% (45% among films), against a bar of 15% and 90% for predicting no change", "least_change_taken_as_resolved": "57%"}, "Tauc gap": {"bar": "missed, with an error in a change of 23%, against a bar of 9% and 39% for predicting no change", "least_change_taken_as_resolved": "26%"}, "mean bond length": {"bar": "missed, with an error in a change of 2.7% among films, against a bar of 2% and 22% for predicting no change", "least_change_taken_as_resolved": "4%"}, "mean coordination number": {"bar": "missed, with an error in a change of 13% (15% among films), against a bar of 10% and 69% for predicting no change", "least_change_taken_as_resolved": "17%"}}}, "atoms_in_the_cell": {"Ge": 5, "O": 66, "Si": 28}, "density_g_per_cm3": 2.475, "youngs_modulus_gpa": 58.208, "mean_coordination": 4.03, "mean_bond_length_angstrom": 1.642, "formation_energy_ev_per_atom": -2.789, "static_dielectric_constant": 4.165, "refractive_index": 1.492, "bulk_modulus_gpa": 35.799, "shear_modulus_gpa": 23.681, "electronic_dielectric_constant": 2.2, "hse06_gap_between_levels_at_gamma_ev": 6.368, "failures": [], "structure_from_the_learned_potential": {"cubic_cell_side_angstrom": 11.44, "positions_angstrom": {"Ge": [[6.156, 9.559, 1.164], [7.524, 7.285, 7.503], [2.394, 7.623, 2.791], [6.799, 7.147, 10.597], [5.51, 4.392, 11.415]], "O": [[7.674, 5.899, 9.586], [6.108, 11.148, 0.415], [2.607, 6.461, 4.082], [9.84, 5.663, 2.188], [0.667, 1.241, 0.328], [8.896, 1.738, 3.986], [11.016, 5.862, 4.544], [2.937, 11.261, 7.774], [8.433, 5.615, 4.466], [8.337, 7.681, 11.337], [2.793, 9.136, 3.605], [8.355, 10.36, 10.878], [9.774, 4.692, 6.525], [0.88, 7.813, 1.86], [2.153, 2.534, 10.121], [7.428, 9.266, 2.334], [6.434, 10.536, 9.122], [11.363, 0.865, 4.224], [4.928, 5.152, 3.937], [4.727, 7.273, 5.478], [0.595, 5.485, 0.653], [4.622, 3.553, 10.167], [9.839, 9.27, 1.327], [4.672, 9.327, 1.998], [10.82, 3.325, 1.437], [10.536, 10.171, 7.872], [9.24, 0.886, 8.613], [10.362, 8.94, 10.189], [5.333, 9.597, 4.544], [1.62, 9.364, 8.927], [3.443, 5.182, 6.205], [5.974, 8.624, 11.153], [4.115, 0.082, 3.427], [4.369, 0.955, 5.899], [9.676, 4.936, 11.098], [5.061, 9.369, 7.123], [0.104, 3.284, 5.211], [7.101, 8.232, 6.082], [8.919, 8.075, 8.093], [2.981, 6.772, 1.311], [7.37, 5.66, 6.931], [9.713, 1.908, 10.984], [4.359, 2.631, 3.757], [6.291, 7.831, 8.795], [7.22, 4.006, 11.394], [4.093, 9.479, 9.478], [10.107, 0.821, 1.889], [0.387, 0.75, 9.151], [11.418, 7.594, 8.299], [6.428, 1.177, 4.454], [9.406, 10.519, 3.646], [2.525, 11.385, 10.386], [10.888, 1.114, 6.721], [9.412, 7.879, 3.554], [6.818, 3.389, 3.168], [2.469, 7.007, 7.976], [7.278, 1.299, 10.198], [4.829, 3.976, 1.517], [5.501, 6.125, 11.219], [2.686, 4.599, 8.678], [7.631, 3.355, 5.628], [1.892, 1.568, 6.037], [8.559, 3.421, 9.22], [0.9, 5.224, 6.795], [3.671, 2.31, 7.986], [1.551, 7.299, 10.519]], "Si": [[1.474, 6.839, 0.622], [8.306, 4.592, 10.319], [4.805, 1.203, 4.378], [5.242, 3.814, 3.068], [7.472, 2.409, 4.304], [8.29, 4.815, 5.881], [5.472, 9.331, 8.681], [9.943, 0.606, 3.472], [0.358, 1.717, 5.541], [10.583, 4.865, 0.997], [2.813, 10.404, 9.136], [1.413, 1.124, 10.358], [4.211, 9.916, 3.421], [3.318, 3.244, 9.261], [10.303, 8.73, 8.58], [9.691, 6.284, 3.669], [1.444, 7.769, 8.973], [9.023, 9.226, 2.733], [8.705, 1.893, 9.736], [2.375, 5.492, 7.384], [11.205, 4.773, 5.756], [5.553, 8.611, 5.781], [10.69, 1.843, 0.809], [7.013, 11.186, 10.501], [3.18, 1.179, 6.941], [10.662, 0.333, 8.101], [9.21, 9.047, 11.302], [3.938, 5.997, 4.896]]}}, "structure_relaxed_by_dft": {"cubic_cell_side_angstrom": 11.395, "positions_angstrom": {"Ge": [[6.106, 9.575, 1.172], [7.494, 7.202, 7.529], [2.374, 7.555, 2.813], [6.762, 7.162, 10.56], [5.502, 4.381, 11.366]], "O": [[7.666, 5.935, 9.507], [6.069, 11.171, 0.427], [2.594, 6.366, 4.081], [9.789, 5.633, 2.163], [0.607, 1.171, 0.323], [8.911, 1.733, 4.018], [10.967, 5.848, 4.524], [2.926, 11.197, 7.719], [8.391, 5.549, 4.449], [8.304, 7.684, 11.297], [2.779, 9.052, 3.652], [8.319, 10.371, 10.854], [9.742, 4.631, 6.493], [0.861, 7.748, 1.877], [2.102, 2.541, 10.129], [7.39, 9.27, 2.33], [6.396, 10.522, 9.094], [11.372, 0.856, 4.142], [4.962, 5.129, 3.954], [4.682, 7.244, 5.481], [0.615, 5.432, 0.656], [4.595, 3.523, 10.148], [9.812, 9.251, 1.34], [4.613, 9.333, 1.99], [10.753, 3.292, 1.421], [10.502, 10.137, 7.8], [9.198, 0.901, 8.53], [10.332, 8.959, 10.148], [5.348, 9.53, 4.508], [1.583, 9.331, 8.898], [3.458, 5.122, 6.215], [5.931, 8.628, 11.127], [4.039, 0.071, 3.492], [4.432, 0.99, 5.928], [9.665, 4.939, 11.015], [5.073, 9.353, 7.082], [0.142, 3.275, 5.149], [7.088, 8.126, 6.075], [8.853, 8.087, 8.084], [2.987, 6.741, 1.318], [7.328, 5.581, 6.923], [9.649, 1.924, 10.901], [4.372, 2.622, 3.761], [6.249, 7.812, 8.783], [7.217, 4.021, 11.31], [4.06, 9.425, 9.431], [9.977, 0.807, 1.863], [0.385, 0.762, 9.082], [11.351, 7.549, 8.27], [6.428, 1.116, 4.38], [9.385, 10.468, 3.672], [2.517, 11.349, 10.337], [10.874, 1.115, 6.643], [9.338, 7.834, 3.543], [6.833, 3.354, 3.143], [2.465, 6.993, 7.934], [7.226, 1.343, 10.113], [4.841, 3.981, 1.524], [5.474, 6.111, 11.15], [2.648, 4.596, 8.686], [7.57, 3.299, 5.624], [1.93, 1.544, 5.96], [8.533, 3.447, 9.118], [0.903, 5.197, 6.768], [3.606, 2.297, 7.991], [1.54, 7.263, 10.482]], "Si": [[1.478, 6.796, 0.628], [8.297, 4.612, 10.228], [4.803, 1.19, 4.383], [5.26, 3.799, 3.069], [7.462, 2.364, 4.287], [8.248, 4.751, 5.867], [5.447, 9.311, 8.645], [9.918, 0.592, 3.454], [0.399, 1.707, 5.464], [10.543, 4.836, 0.977], [2.788, 10.359, 9.091], [1.383, 1.112, 10.32], [4.173, 9.864, 3.442], [3.274, 3.236, 9.264], [10.258, 8.712, 8.542], [9.634, 6.244, 3.648], [1.426, 7.732, 8.936], [8.981, 9.196, 2.737], [8.656, 1.918, 9.642], [2.373, 5.467, 7.369], [11.171, 4.748, 5.722], [5.56, 8.556, 5.759], [10.598, 1.815, 0.788], [6.973, 11.191, 10.464], [3.188, 1.173, 6.914], [10.622, 0.343, 8.024], [9.179, 9.053, 11.265], [3.938, 5.945, 4.902]]}}, "run_times": ["melt and quench on the learned potential PET-MAD-S 1.6 (with VASP's single points, to correct its pressure), 6 runs (99 atoms): 6,805 to 8,438 s each on 4 vCPUs (AMD EPYC).", "r²SCAN+rVV10 relaxation in VASP, 6 runs (99 atoms): 420 to 980 s each on 16 vCPUs (AMD EPYC).", "r²SCAN response to a field in VASP, 4 runs (99 atoms): 1,297 to 1,953 s each on 16 vCPUs (AMD EPYC).", "r²SCAN+rVV10 force constants in VASP, 4 runs (99 atoms): 643 to 1,640 s each on 16 vCPUs (AMD EPYC).", "r²SCAN+rVV10 elastic constants in VASP, 6 runs (99 atoms): 1,588 to 2,943 s each on 16 vCPUs (AMD EPYC).", "HSE06 levels in VASP, 4 runs (99 atoms): 151 to 218 s each on 16 vCPUs (AMD EPYC).", "r²SCAN optical spectrum in VASP, 4 runs (99 atoms): 483 to 1,256 s each on 16 vCPUs (AMD EPYC, Intel Xeon).", "r²SCAN response to a field in VASP (again, by damped steps, as the Born charges had missed their sum rule), 3 runs (99 atoms): 1,747 to 2,815 s each on 16 vCPUs (AMD EPYC, Intel Xeon)."]}